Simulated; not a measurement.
{"formula": "TaW", "space_group": "Cmme", "property": "electric field gradients and quadrupole couplings", "method": {"name": "r²SCAN", "program": "dft", "known_error": "In our tests on 74 crystals, 83 quadrupole couplings of various elements lay typically 10% from the measured ones, and within 25% four times in five, though small ones can be far off."}, "notes": ["The gradients are for atoms at rest. Vzz is the tensor's principal value of largest size. A coupling is the size of eQVzz/h, for the isotope's tabulated quadrupole moment Q (Stone, IAEA, INDC(NDS)-0833, 2021).", "Spin–orbit coupling is left out, which can move the gradients at and beside Ta and W. In our tests it moved some heavy elements' by next to nothing, and Bi's in Bi₂Se₃ by over half.", "We haven't compared a gradient at W with measurement, so the known error doesn't cover it."], "caution": "Some of these results are doubtful; see the notes after them.", "structure": {"cell": {"a": 3.219, "b": 4.616, "c": 9.067}, "sites": [["Ta", "4g", 0, 0.25, 0.1309], ["W", "4g", 0, 0.25, 0.6192]], "relaxed_in": "r²SCAN", "starting_structure": "a calculated one from the Alexandria database"}, "values": {"sites": {"Ta": {"Vzz_1e21_V_per_m2": 4.82, "asymmetry": 0.07, "Vzz_axis": "along b", "isotope": "181Ta", "quadrupole_coupling_size_MHz": 370, "highest_NQR_line_MHz": 79.2}, "W": {"Vzz_1e21_V_per_m2": 2.38, "asymmetry": 0.72}}}, "ground_state": {"method": "r²SCAN", "program": "dft", "energy_above_hull_meV_per_atom": 63, "magnetic_order": "none"}, "notes_on_the_results": {"notes": ["By Löwdin's projections, Ta's d orbitals hold 4.15 electrons, and dxy + dx²−y² − (dxz + dyz)/2 − dz² is −0.02, with z along the axis of Vzz. These counts move charge from anions to cations, so they compare only between sites with like neighbours, and to about 0.03 electron. A positive imbalance makes Vzz more positive, but uneven p orbitals, which aren't counted, often outweigh it.", "At W, a coarser mesh of k-points may change the gradient by up to a quarter, or by 0.04 × 10²¹ V/m² where it is small.", "The remaining notes are on the crystal's structure and ground state.", "The crystal lies 63 meV per atom above another structure of this formula, one from OQMD in space group Imma."]}, "run_times": {"this_property": ["r²SCAN single point with electric field gradients, 2 runs (4 atoms): 11 s (6,048 k-points) and 23 s (16,000 k-points) on 16 vCPUs (AMD EPYC).", "r²SCAN single point (4 atoms, 3,456 k-points): 28 s on 4 vCPUs (AMD EPYC).", "Together these used 11 vCPU-minutes."]}}